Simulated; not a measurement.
{"material": "amorphous La₂O₃", "defect": "interstitial Cl", "method": "These results are calculated by density functional theory, in the hybrid HSE06 unless a key names another functional. The film is modelled by 6 periodic cells, with no surface, which were chosen from 9 for a low energy and a wide gap. First the learned potential PET-MAD-S 1.6 quenched them from the melt at about 400 K/ps, with springs to keep hot anions from pairing. r²SCAN then aged each by keeping whichever of over 100 local disturbances lowered it, and r²SCAN+rVV10 relaxed it to zero stress. Plain r²SCAN then relaxed its atoms once more. Each site is a random hollow of a cell. The film only relaxes about the defect, and isn't melted or annealed with it, so an impurity that was there during growth may be bonded otherwise. The search can move the defect by a bond or more, and to another place at each charge. Our plane-wave PAW DFT code relaxed each charge at fixed volume and spin, first in r²SCAN (500 eV) from distorted starts and from the neighbouring charges' structures, and then in HSE06 (450 eV) from the best of those, at Γ. Spin–orbit coupling and zero-point motion are left out. Charged cells have Kumagai and Oba's correction, and vertical levels that of Gake et al., both in our own code, with the film's dielectric constants from perturbation theory in r²SCAN, at Γ in one to three of its cells.", "known_error": "In our tests, mostly on vacancies, H and main-group guests in oxides and nitrides, a site's thermodynamic level in HSE06 moved by 0.05 eV in VASP at the same structures (root mean square), by 0.2 in a cell four times as large, and by 0.2 with 60% more starts, which moved a mean of six sites by 0.1. Most hardly moved, and a few by 1 eV or more. Those starts moved HSE06's vertical levels by 0.4 eV, and formation energies in both HSE06 and r²SCAN by 0.2, apart from two sites in Si₃N₄. Where we compared them, HSE06's gaps of such cells lay from about 1.5 eV under measured ones (SiO₂ and AlN) to about 1 over (Nb₂O₅), so whether a level near an edge is in a real film's gap isn't settled.", "check_against_measurements": "In HSE06, eleven vertical levels in amorphous oxides were 0.9 eV from measured absorption, photoemission and detrapping energies (root mean square), which misses our bar of 0.6, though an absorption also has the attraction that these leave out. The error in a change was 1.2 eV, against 2.1 for predicting none. HSE06's thermodynamic levels in two silicate glasses failed against redox potentials in melts: under 80% of pairs were in order, and changes were worse than predicting none. A melt compensates each charge and these cells don't, and the errors follow the defect's charge, by about 1 eV for each unit.", "definitions": "A level is the Fermi level at which two relaxed charges are equal in energy, whatever barrier lies between them. A vertical level keeps the atoms of its first charge, and has no attraction between electron and hole. Each method's edges are its own highest filled and lowest empty levels of the same cell with nothing added. They can be tail states, and they and the film's own traps can lie on the miscoordinated atoms that a fast quench leaves. U is the level at which a charge gains an electron less that at which it loses one. It is given only at sites where every carrier is on or beside the defect, so its mean needn't be the difference of the mean levels. A carrier counts as spread if under about half of it lies in a sphere of 15 atoms' volume. So small a cell can't hold a shallow, hydrogen-like state. A state with no unpaired electron is spin-restricted. Each method has its own state of each charge, which is the lowest that it found, except that one with a spread carrier has to be 0.7 eV lower to count, and one with a carrier trapped elsewhere 0.5 eV. Charges that weren't tried can be lower, as the film itself can trap further carriers. A bond is any contact within 0.45 Å of the covalent radii's sum that no third atom bridges at over 80°. Formation energies have the Fermi level at the method's own valence edge, and exchange atoms with Cl₂ molecules. They leave out what the glass itself gained, where undoing the defect shows a gain. An atom's spin or share is that in its Voronoi cell.", "charges_tried": ["+1", "0", "−1"], "site": "2 of 6", "place_angstrom": [8.21, 5.21, 7.17], "the_host_cells_atoms_by_number_of_bonds_in_r2scan": {"La": {"5": 3, "6": 22, "7": 17}, "O": {"3": 2, "4": 45, "5": 16}}, "structure_before_relaxing_made_from_the_r2scan_host": {"lattice_angstrom": [[12.335, 0.01, 0.877], [-0.002, 11.913, -0.196], [0.878, -0.191, 12.396]], "positions_angstrom": {"La1": [11.72, 5.11, 2.46], "La2": [-0.55, 11.29, 6.89], "La3": [0.9, 1.71, 1.1], "La4": [11.91, 8.24, 10.0], "La5": [2.47, 1.95, 6.88], "La6": [9.35, 4.81, 5.57], "La7": [5.28, 7.83, 4.28], "La8": [2.35, 6.82, 10.93], "La9": [1.89, 8.21, 2.51], "La10": [5.73, 7.85, 12.79], "La11": [8.53, 6.84, 8.87], "La12": [2.26, 8.27, 6.53], "La13": [7.99, 1.18, 5.45], "La14": [11.58, 1.24, 11.37], "La15": [8.39, 9.95, 6.96], "La16": [6.01, 4.24, 5.28], "La17": [12.45, 4.73, 8.74], "La18": [10.78, 10.87, 4.15], "La19": [6.68, 4.96, 1.93], "La20": [8.9, 7.6, 3.57], "La21": [12.09, 2.6, 5.4], "La22": [7.6, 1.67, 12.26], "La23": [9.28, 2.29, 2.24], "La24": [8.81, 10.61, 10.52], "La25": [4.78, 1.64, 3.23], "La26": [5.71, 0.94, 9.25], "La27": [4.99, 11.0, 5.89], "La28": [4.18, 5.23, 8.03], "La29": [11.47, 10.15, 0.89], "La30": [1.86, 11.37, 3.78], "La31": [7.36, 10.86, 2.18], "La32": [6.46, 4.61, 10.71], "La33": [4.02, 11.33, 0.02], "La34": [5.31, 8.68, 8.92], "La35": [8.42, 8.11, 0.33], "La36": [2.36, 10.85, 9.66], "La37": [3.16, 4.82, 1.18], "La38": [2.68, 2.66, 10.33], "La39": [10.42, 4.86, 11.69], "La40": [9.26, 2.66, 8.71], "La41": [11.43, 7.8, 6.16], "La42": [2.6, 4.99, 4.57], "O43": [13.7, 0.99, 9.83], "O44": [10.68, 9.62, 11.58], "O45": [9.04, 0.3, 3.48], "O46": [5.75, 0.48, 1.49], "O47": [4.12, 3.51, 6.28], "O48": [9.9, 0.02, 6.37], "O49": [3.83, 12.54, 10.68], "O50": [4.22, 10.81, 8.15], "O51": [10.41, 9.34, 8.23], "O52": [6.82, 8.51, 2.63], "O53": [7.16, 2.91, 3.63], "O54": [9.44, 6.22, 1.58], "O55": [1.07, 9.84, 7.94], "O56": [4.53, 5.93, 11.65], "O57": [6.68, -0.18, 10.95], "O58": [13.6, 3.72, 6.82], "O59": [6.92, 11.98, 7.09], "O60": [12.28, 0.83, 3.84], "O61": [8.77, 4.7, 9.81], "O62": [4.46, 9.42, 14.0], "O63": [2.85, 0.79, 2.04], "O64": [1.49, 7.08, 4.57], "O65": [8.97, 3.46, 13.06], "O66": [13.6, 8.9, 11.7], "O67": [9.36, 6.72, 6.78], "O68": [0.82, 0.82, 5.74], "O69": [2.44, 3.52, 12.39], "O70": [7.61, 9.08, 9.07], "O71": [3.99, 6.8, 2.36], "O72": [4.2, 6.32, 5.82], "O73": [7.81, 3.28, 6.62], "O74": [9.55, 9.46, 2.18], "O75": [2.21, 4.11, 8.59], "O76": [9.97, 7.04, 10.69], "O77": [10.15, 0.45, 9.63], "O78": [0.04, 12.14, -0.8], "O79": [4.74, 3.26, 9.47], "O80": [6.17, 6.3, 8.95], "O81": [8.75, 0.69, 0.34], "O82": [6.63, 6.41, 0.06], "O83": [4.5, 4.07, 3.35], "O84": [7.11, 6.02, 4.21], "O85": [11.06, 3.02, 0.91], "O86": [7.36, 2.37, 10.06], "O87": [0.24, 6.95, 7.19], "O88": [5.2, 3.7, 0.49], "O89": [6.73, 9.67, 0.01], "O90": [1.15, 6.62, 0.94], "O91": [3.41, 9.48, 4.81], "O92": [10.41, 3.51, 3.92], "O93": [3.61, 9.33, -1.38], "O94": [6.29, -0.03, 4.3], "O95": [11.18, 3.22, 10.17], "O96": [3.25, 7.37, 8.6], "O97": [12.62, 5.98, 11.01], "O98": [12.51, -1.95, 6.03], "O99": [9.59, 9.13, 5.15], "O100": [1.11, 3.88, 2.87], "O101": [6.24, 9.04, 6.2], "O102": [10.73, 3.74, 7.1], "O103": [12.7, 9.93, 2.89], "O104": [10.87, 6.38, 4.28], "O105": [3.54, 0.73, 5.07], "Cl106": [8.21, 5.21, 7.17]}}, "gap_in_hse06_ev": 4.82, "gap_in_r2scan_ev": 3.8, "levels": [{"charges": "+1/0", "above_valence_edge_in_hse06_ev": 2.47, "below_conduction_edge_in_hse06_ev": 2.35, "above_valence_edge_in_r2scan_ev": 1.47, "notes_on_hse06": ["Here the spin changes on the atoms beside the Cl, and hardly on the Cl itself."]}, {"charges": "0/−1", "above_valence_edge_in_hse06_ev": 0.74, "below_conduction_edge_in_hse06_ev": 4.09, "above_valence_edge_in_r2scan_ev": 0.15, "notes_on_hse06": ["Here the spin changes on the atoms beside the Cl, and hardly on the Cl itself."]}, {"charges": "+1/−1", "above_valence_edge_in_hse06_ev": 1.61, "below_conduction_edge_in_hse06_ev": 3.22, "above_valence_edge_in_r2scan_ev": 0.81}], "vertical_levels": [{"from_charge": "0", "to_charge": "−1", "above_valence_edge_in_hse06_ev": 2.86, "below_conduction_edge_in_hse06_ev": 1.97}], "u_by_charge_in_hse06_ev": {"0": -1.74}, "states_in_hse06": [{"charge": "+1", "unpaired_electrons": 0, "carriers": "on or beside the defect", "lowest_of_the_charges_tried_at_fermi_levels": "below 1.61 eV", "formation_energy_in_hse06_ev": -2.42, "formation_energy_in_r2scan_ev": -1.89, "correction_included_in_hse06_ev": 0.18, "bonds_of_the_added_Cl": "La at 3.05, La at 3.10, La at 3.12, La at 3.25, La at 3.42 Å", "new_bonds_between_anions": ["O53–O84 at 1.45 Å"], "unpaired_electrons_tried_in_either_method": [0, 2], "starts": {"HSE06": 1, "r²SCAN": 25}, "largest_force_ev_per_angstrom": 0.025, "relaxed_positions_of_atoms_that_moved_over_0.15_angstrom": {"La1": [11.51, 5.15, 2.08], "La3": [1.16, 1.33, 0.98], "La4": [11.77, 8.31, 9.96], "La6": [9.75, 4.55, 5.55], "La7": [4.92, 8.17, 4.04], "La8": [2.23, 6.77, 10.76], "La9": [1.59, 8.03, 2.39], "La10": [5.52, 7.58, 12.92], "La11": [8.56, 6.71, 8.77], "La12": [2.36, 8.45, 6.68], "La13": [8.4, 1.25, 5.74], "La14": [11.65, 1.44, 11.24], "La15": [8.44, 9.8, 6.83], "La16": [6.13, 3.87, 5.52], "La17": [12.52, 4.97, 8.78], "La18": [10.78, 10.7, 4.08], "La19": [6.51, 5.06, 1.96], "La20": [8.92, 7.46, 3.49], "La21": [12.4, 2.44, 5.15], "La22": [7.55, 1.68, 12.42], "La23": [9.39, 2.32, 2.12], "La24": [8.86, 10.81, 10.38], "La25": [4.39, 1.9, 3.23], "La26": [5.75, 0.84, 9.4], "La27": [5.16, 11.42, 5.9], "La28": [4.26, 5.53, 8.01], "La29": [11.23, 10.16, 0.75], "La30": [1.98, 11.2, 3.89], "La31": [7.29, 10.84, 2.5], "La33": [4.25, 11.13, 0.28], "La34": [5.38, 8.79, 9.31], "La35": [8.13, 8.13, 0.26], "La37": [2.96, 4.67, 1.14], "La38": [2.84, 2.85, 10.33], "La39": [10.26, 4.89, 11.63], "La41": [11.55, 7.66, 6.18], "La42": [2.78, 5.12, 4.62], "O43": [13.96, 1.3, 9.91], "O44": [10.41, 9.62, 11.54], "O46": [5.82, 0.57, 1.83], "O47": [3.95, 3.82, 6.32], "O48": [9.87, -0.46, 6.33], "O49": [3.76, 12.5, 11.03], "O50": [4.39, 10.83, 8.28], "O51": [10.41, 9.18, 8.06], "O52": [6.67, 7.46, 2.59], "O53": [7.95, 3.56, 3.8], "O54": [9.52, 6.37, 1.39], "O55": [1.0, 10.06, 8.03], "O56": [4.33, 5.7, 11.53], "O57": [6.69, -0.31, 11.13], "O58": [13.47, 3.83, 6.85], "O59": [7.15, 11.94, 7.26], "O60": [12.4, 0.55, 3.76], "O61": [8.61, 4.69, 9.87], "O62": [4.53, 9.13, 14.55], "O63": [2.91, 0.38, 2.07], "O65": [8.81, 3.49, 13.19], "O66": [13.46, 8.96, 11.63], "O67": [10.4, 5.79, 7.39], "O69": [2.18, 3.27, 12.49], "O71": [3.66, 6.54, 2.44], "O72": [3.99, 6.76, 5.89], "O73": [7.93, 3.47, 6.85], "O74": [9.23, 9.46, 2.17], "O75": [2.33, 4.71, 8.97], "O76": [9.79, 7.08, 10.62], "O77": [10.29, 0.44, 9.54], "O78": [-0.12, 12.12, -0.89], "O79": [4.83, 3.12, 9.32], "O80": [6.18, 6.4, 9.1], "O81": [8.85, 0.88, 0.17], "O82": [6.44, 6.38, -0.08], "O83": [4.92, 4.18, 3.53], "O84": [7.86, 4.99, 4.07], "O85": [10.73, 3.36, 0.54], "O86": [7.47, 2.2, 10.17], "O87": [0.52, 7.16, 7.29], "O88": [5.03, 3.62, 0.53], "O89": [6.35, 9.61, 0.49], "O90": [1.08, 6.45, 0.79], "O91": [3.56, 9.79, 5.16], "O92": [10.93, 3.44, 3.56], "O93": [3.58, 9.21, -1.03], "O94": [6.12, 1.57, 5.01], "O95": [11.16, 3.38, 9.96], "O96": [3.4, 7.63, 8.71], "O97": [12.42, 6.11, 10.97], "O99": [9.73, 8.83, 5.12], "O100": [2.11, 3.28, 3.03], "O101": [6.51, 10.08, 4.58], "O102": [10.42, 2.52, 6.44], "O103": [12.38, 9.62, 2.67], "Cl106": [7.2, 7.07, 6.06]}}, {"charge": "0", "unpaired_electrons": 1, "carriers": "on or beside the defect", "formation_energy_in_hse06_ev": 0.05, "formation_energy_in_r2scan_ev": -0.42, "bonds_of_the_added_Cl": "La at 3.03, La at 3.08, La at 3.20, La at 3.31, La at 3.52 Å", "atoms_with_most_spin": [{"atom": "O101", "spin": 0.66, "from_the_added_atom_angstrom": 2.9, "bonds": "La at 2.46, La at 2.54, La at 2.65, La at 2.98 Å"}, {"atom": "O94", "spin": 0.32, "from_the_added_atom_angstrom": 5.0, "bonds": "La at 2.35, La at 2.38, La at 2.43, La at 2.44 Å"}], "other_minima": [{"uncorrected_energy_over_this_in_hse06_ev": -0.45, "unpaired_electrons": 1, "carriers": "some trapped elsewhere in the film"}, {"uncorrected_energy_over_this_in_hse06_ev": -0.17, "unpaired_electrons": 1, "carriers": "some trapped elsewhere in the film"}], "unpaired_electrons_tried_in_either_method": [1], "starts": {"HSE06": 3, "r²SCAN": 28}, "largest_force_ev_per_angstrom": 0.05, "relaxed_positions_of_atoms_that_moved_over_0.15_angstrom": {"La3": [0.89, 1.53, 1.04], "La5": [2.51, 2.14, 6.87], "La6": [9.52, 4.78, 5.68], "La7": [4.89, 8.09, 3.9], "La8": [2.21, 6.69, 10.83], "La9": [1.71, 8.15, 2.3], "La10": [5.7, 7.68, 12.8], "La12": [2.38, 8.32, 6.63], "La15": [8.54, 10.02, 6.96], "La17": [12.35, 4.81, 8.63], "La29": [11.36, 10.07, 0.81], "La31": [7.3, 10.81, 2.34], "La33": [4.12, 11.26, 0.16], "La34": [5.34, 8.65, 9.22], "La42": [2.64, 5.14, 4.55], "O47": [4.09, 3.76, 6.22], "O50": [4.32, 10.6, 8.21], "O52": [6.67, 7.77, 2.39], "O53": [7.02, 2.72, 3.72], "O56": [4.42, 5.82, 11.64], "O62": [4.69, 9.25, 14.34], "O64": [1.48, 7.27, 4.41], "O67": [10.19, 6.24, 7.34], "O69": [2.47, 3.29, 12.38], "O71": [3.74, 6.69, 2.33], "O72": [4.02, 6.63, 5.77], "O74": [9.38, 9.46, 2.17], "O75": [2.2, 4.31, 8.67], "O79": [4.74, 3.16, 9.33], "O82": [6.6, 6.34, -0.12], "O84": [7.69, 5.54, 4.09], "O85": [11.09, 2.88, 1.04], "O87": [0.54, 7.03, 7.19], "O89": [6.64, 9.68, 0.14], "O90": [0.95, 6.56, 0.8], "O91": [3.47, 9.68, 4.98], "O93": [3.62, 9.29, -1.13], "O94": [6.25, 0.12, 4.36], "O97": [12.46, 6.0, 10.89], "O99": [9.71, 9.0, 5.22], "O101": [6.68, 9.9, 4.63], "O102": [10.78, 3.36, 7.1], "O105": [3.63, 0.82, 5.2], "Cl106": [6.95, 7.53, 6.3]}}, {"charge": "−1", "unpaired_electrons": 0, "lowest_of_the_charges_tried_at_fermi_levels": "above 1.61 eV", "formation_energy_in_hse06_ev": 0.79, "formation_energy_in_r2scan_ev": -0.27, "correction_included_in_hse06_ev": -0.07, "bonds_of_the_added_Cl": "La at 2.88, La at 3.02, La at 3.13, La at 3.24 Å", "unpaired_electrons_tried_in_either_method": [0], "starts": {"HSE06": 2, "r²SCAN": 17}, "largest_force_ev_per_angstrom": 0.041, "relaxed_positions_of_atoms_that_moved_over_0.15_angstrom": {"La1": [11.53, 5.22, 2.01], "La3": [1.05, 1.53, 1.15], "La5": [2.43, 2.19, 6.88], "La6": [9.55, 4.59, 5.27], "La7": [4.95, 8.22, 3.95], "La8": [2.38, 6.99, 10.87], "La9": [1.68, 8.11, 2.39], "La10": [5.68, 7.63, 12.85], "La11": [8.59, 6.72, 8.74], "La12": [2.36, 8.4, 6.61], "La13": [8.33, 1.27, 5.58], "La14": [11.61, 1.44, 11.23], "La15": [8.56, 9.95, 7.04], "La16": [6.22, 3.91, 5.33], "La17": [12.54, 4.97, 8.81], "La18": [10.75, 10.68, 4.12], "La19": [6.68, 5.15, 2.04], "La21": [12.29, 2.5, 5.26], "La22": [7.49, 1.73, 12.43], "La24": [8.82, 10.81, 10.61], "La25": [4.34, 1.86, 3.24], "La27": [5.15, 11.39, 5.82], "La28": [4.25, 5.44, 7.94], "La29": [11.27, 10.26, 0.8], "La30": [1.89, 11.27, 3.93], "La33": [4.15, 11.18, 0.21], "La34": [5.42, 8.76, 9.2], "La35": [8.27, 8.09, 0.22], "La38": [2.81, 2.78, 10.36], "La39": [10.19, 4.81, 11.63], "La41": [11.5, 7.63, 6.15], "La42": [2.77, 5.12, 4.57], "O43": [13.9, 1.23, 9.91], "O46": [5.72, 0.56, 1.76], "O47": [4.0, 3.81, 6.19], "O48": [9.95, -0.36, 6.35], "O49": [3.79, 12.54, 10.9], "O50": [4.38, 10.8, 8.25], "O51": [10.5, 9.17, 8.1], "O52": [6.64, 7.72, 2.35], "O53": [8.19, 3.06, 3.95], "O54": [9.44, 6.3, 1.39], "O55": [1.07, 10.01, 8.01], "O56": [4.41, 5.81, 11.58], "O57": [6.62, -0.22, 11.13], "O58": [13.47, 3.89, 6.81], "O59": [7.1, 11.93, 7.23], "O60": [12.32, 0.6, 3.86], "O61": [8.61, 4.7, 9.82], "O62": [4.66, 9.17, 14.37], "O63": [2.81, 0.41, 2.03], "O64": [1.42, 7.12, 4.43], "O65": [8.83, 3.47, 13.24], "O66": [13.54, 9.08, 11.69], "O67": [10.2, 5.89, 7.21], "O69": [2.22, 3.4, 12.49], "O70": [7.74, 9.14, 9.19], "O71": [3.74, 6.62, 2.41], "O72": [3.91, 6.68, 5.85], "O73": [7.8, 3.51, 6.89], "O74": [9.31, 9.45, 2.12], "O75": [2.32, 4.31, 8.63], "O78": [-0.14, 12.26, -0.79], "O79": [4.81, 3.15, 9.34], "O80": [6.18, 6.36, 9.09], "O81": [8.76, 0.79, 0.19], "O82": [6.58, 6.32, -0.11], "O83": [4.92, 4.15, 3.34], "O84": [7.57, 5.68, 4.3], "O85": [10.72, 3.4, 0.46], "O86": [7.47, 2.23, 10.16], "O87": [0.49, 7.13, 7.22], "O88": [5.02, 3.65, 0.43], "O89": [6.56, 9.7, 0.21], "O91": [3.49, 9.75, 5.04], "O92": [11.07, 3.48, 3.45], "O93": [3.57, 9.21, -1.13], "O94": [6.02, 1.51, 4.99], "O95": [11.13, 3.38, 9.92], "O96": [3.39, 7.54, 8.68], "O97": [12.69, 6.15, 10.96], "O99": [9.63, 8.87, 5.23], "O100": [2.1, 3.22, 2.97], "O101": [6.36, 10.19, 4.28], "O102": [10.3, 2.62, 6.39], "O103": [12.46, 9.7, 2.71], "O104": [10.78, 6.34, 4.12], "O105": [3.42, 0.79, 5.14], "Cl106": [6.63, 7.9, 6.44]}}]}